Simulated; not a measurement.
{"material": "amorphous La₀.₆Al₀.₄O₁.₅ on Ge", "family": "amorphous insulators on silicon, germanium and other cubic channels", "design": {"channel": "Ge", "host": "La", "guest": "Al", "share": 0.4, "nitrogen": 0}, "what": "one periodic stack of amorphous La₀.₆Al₀.₄O₁.₅ and Ge(001), with two interfaces", "formula": "Al20La30Ge88O91", "method": "A stack is periodic, with two abrupt interfaces on Ge(001), and has no native oxide, interlayer, hydrogen or fixed charge. The insulator has just enough extra anions to take the electrons of the faces' cut bonds. The insulator was melted and quenched between the faces by the learned potential PET-MAD, with every mass set to 25 u, under restraints that keep the channel whole, its back bonds free of anions, the anions apart and the film unpolarised. Then r²SCAN relaxed it for up to about eight steps at one k-point, with the channel's inner planes held, and lined up the two sides by the potentials at their atoms. The insulator's edges are medians over 6 cells of the glass alone, which PET-MAD quenched and r²SCAN relaxed. They are from PBE0 with 1/ε∞ of exact exchange, in one snapshot of PET-MAD's zero-point and 300 K vibrations. The channel's edges are HSE06's at r²SCAN's lattice, with the valence edge raised as spin–orbit coupling raises r²SCAN's. The code is our DFT code, but for the channel's lattice and spin–orbit shift and the glass's ε∞, which are VASP's.", "check_against_measurements": {"summary": "This method failed its check, against internal photoemission from one group on 12 channels and photoemission from seven groups on silicon. Between channels, a change in the insulator's conduction edge over the channel's valence edge was 0.68 eV off (root mean square), where 0.5 was allowed and predicting no change gives 0.70. A change of insulator was 0.69 eV off for electrons, against 0.64, and 0.87 for holes, against 0.92. Without silica, both were about twice as far off as predicting no change. Against internal photoemission, the conduction edges of insulators other than silica lay 0.5 eV too low on silicon, on average, and 0.5 eV too high on germanium. Barriers for holes were 0.7 eV too high on average, and Al₂O₃'s and HfO₂'s on silicon 0.9 to 2.3 eV too high. Nine of the alloy channels weren't compared, SiGe among them. The channel's gap, which the barrier for electrons subtracts, is unchecked, as are the density, the permittivity and the bonds.", "properties": {}}, "caveats": ["The potential feels no long-range field, and it sets where the ions near the interface end up, and so the interface's dipole. Melting eight pairs again in r²SCAN moved their mean barriers by up to 0.7 eV, and the standard errors leave that out.", "A stack has a gap if r²SCAN gives it over 0.3 eV at its one k-point. The others are averaged in, and the mean is unsound if they are the majority.", "By our own rule, a cell is partly crystallised if its cations' strongest Bragg peak is over half a perfect crystal's. Glassy ones have 0.15 to 0.4 of it, and some lie between.", "The hybrid's gaps of these glasses can miss those of real films by about 2 eV either way. Silica's is 9.9 eV against a measured 8.9 (Afanas'ev and Stesmans, 2000)."], "against_photoemission": "This very pair wasn't compared. In the check's Hf₂La₂O₇ on Ge, the insulator's conduction edge over the channel's valence edge is 0.71 eV above one group's measured value, and the barrier for holes is 0.65 eV below what follows from that group's gap of the insulator. This design may miss by another amount.", "this_stack": {"electron_barrier_ev": 3.046, "hole_barrier_ev": 2.304, "r2scan_gap_at_one_k_point_ev": 0.933}, "mean_of_all_stacks": {"electron_barrier_ev": 3.033, "hole_barrier_ev": 2.317, "percent_with_a_gap": 90.0}, "partly_crystallised": false, "strongest_bragg_peak_of_the_cations": 0.21, "mean_atom_of_the_channel_faces": {"bonds_to_insulator_anions": 2.0, "bonds_to_insulator_cations": 0.0, "bonds_along_the_face": 0.0, "share_with_under_four_bonds": 0.0}, "largest_force_left_ev_angstrom": 0.335, "quench_ps": 13.8, "structure_from_learned_potential": {"lattice_angstrom": [[11.361, 0.0, 0.0], [0.0, 11.361, 0.0], [0.0, 0.0, 32.54]], "sites_fractional": [["Ge", 0.9537, 0.9794, 0.4411], ["Ge", 0.2875, 0.2745, 0.4396], ["Ge", 0.0026, 0.4961, 0.4452], ["Ge", 0.2659, 0.7926, 0.4331], ["Ge", 0.4951, 0.988, 0.4358], ["Ge", 0.7679, 0.2828, 0.4416], ["Ge", 0.4697, 0.5088, 0.4266], ["Ge", 0.7684, 0.7514, 0.4332], ["Ge", 0.1309, 0.375, 0.3988], ["Ge", 0.3852, 0.1304, 0.3937], ["Ge", 0.1131, 0.8951, 0.3951], ["Ge", 0.3532, 0.6396, 0.3855], ["Ge", 0.6309, 0.391, 0.3947], ["Ge", 0.8624, 0.1294, 0.3969], ["Ge", 0.6282, 0.8705, 0.3931], ["Ge", 0.8937, 0.6242, 0.3935], ["Ge", 0.0008, 0.2494, 0.3533], ["Ge", 0.2512, 0.008, 0.3509], ["Ge", 0.0079, 0.7556, 0.3499], ["Ge", 0.2398, 0.496, 0.3481], ["Ge", 0.5081, 0.2575, 0.3507], ["Ge", 0.7474, 0.0015, 0.3501], ["Ge", 0.5016, 0.7514, 0.3482], ["Ge", 0.758, 0.5066, 0.3499], ["Ge", 0.125, 0.125, 0.3055], ["Ge", 0.375, 0.375, 0.3055], ["Ge", 0.125, 0.625, 0.3055], ["Ge", 0.375, 0.875, 0.3055], ["Ge", 0.625, 0.125, 0.3055], ["Ge", 0.875, 0.375, 0.3055], ["Ge", 0.625, 0.625, 0.3055], ["Ge", 0.875, 0.875, 0.3055], ["Ge", 0.0, 0.0, 0.2618], ["Ge", 0.25, 0.25, 0.2618], ["Ge", 0.0, 0.5, 0.2618], ["Ge", 0.25, 0.75, 0.2618], ["Ge", 0.5, 0.0, 0.2618], ["Ge", 0.75, 0.25, 0.2618], ["Ge", 0.5, 0.5, 0.2618], ["Ge", 0.75, 0.75, 0.2618], ["Ge", 0.125, 0.375, 0.2182], ["Ge", 0.375, 0.125, 0.2182], ["Ge", 0.125, 0.875, 0.2182], ["Ge", 0.375, 0.625, 0.2182], ["Ge", 0.625, 0.375, 0.2182], ["Ge", 0.875, 0.125, 0.2182], ["Ge", 0.625, 0.875, 0.2182], ["Ge", 0.875, 0.625, 0.2182], ["Ge", 0.0, 0.25, 0.1746], ["Ge", 0.25, 0.0, 0.1746], ["Ge", 0.0, 0.75, 0.1746], ["Ge", 0.25, 0.5, 0.1746], ["Ge", 0.5, 0.25, 0.1746], ["Ge", 0.75, 0.0, 0.1746], ["Ge", 0.5, 0.75, 0.1746], ["Ge", 0.75, 0.5, 0.1746], ["Ge", 0.125, 0.125, 0.1309], ["Ge", 0.375, 0.375, 0.1309], ["Ge", 0.125, 0.625, 0.1309], ["Ge", 0.375, 0.875, 0.1309], ["Ge", 0.625, 0.125, 0.1309], ["Ge", 0.875, 0.375, 0.1309], ["Ge", 0.625, 0.625, 0.1309], ["Ge", 0.875, 0.875, 0.1309], ["Ge", 0.0055, 0.9968, 0.0887], ["Ge", 0.2519, 0.2462, 0.0881], ["Ge", 0.0034, 0.4974, 0.086], ["Ge", 0.2583, 0.7441, 0.0859], ["Ge", 0.5045, 0.9947, 0.0848], ["Ge", 0.7537, 0.2487, 0.0858], ["Ge", 0.5071, 0.4977, 0.0856], ["Ge", 0.7506, 0.7509, 0.0875], ["Ge", 0.1302, 0.3683, 0.0433], ["Ge", 0.3748, 0.1215, 0.044], ["Ge", 0.1319, 0.8732, 0.0459], ["Ge", 0.3923, 0.6288, 0.0399], ["Ge", 0.6371, 0.3767, 0.0403], ["Ge", 0.8877, 0.1244, 0.0453], ["Ge", 0.6364, 0.8728, 0.0395], ["Ge", 0.8827, 0.6334, 0.045], ["Ge", 0.0252, 0.2253, 0.9984], ["Ge", 0.2321, 0.0109, 0.0006], ["Ge", 0.9996, 0.7663, 0.001], ["Ge", 0.2848, 0.4694, 0.0049], ["Ge", 0.4904, 0.2579, 0.0028], ["Ge", 0.7944, 0.979, 0.0019], ["Ge", 0.5366, 0.735, 0.9913], ["Ge", 0.7516, 0.5271, 0.9998], ["O", 0.8887, 0.1064, 0.8892], ["O", 0.3807, 0.3587, 0.9833], ["La", 0.8921, 0.0646, 0.8075], ["O", 0.6893, 0.9161, 0.8097], ["Al", 0.3427, 0.6574, 0.504], ["O", 0.9837, 0.7151, 0.7012], ["O", 0.4021, 0.2501, 0.8091], ["Al", 0.2846, 0.6314, 0.6102], ["O", 0.0187, 0.2955, 0.6571], ["O", 0.4173, 0.9857, 0.8564], ["O", 0.0905, 0.3986, 0.5687], ["O", 0.7538, 0.7016, 0.7668], ["Al", 0.2026, 0.038, 0.609], ["O", 0.0107, 0.6686, 0.7828], ["O", 0.0612, 0.1645, 0.792], ["Al", 0.578, 0.6511, 0.503], ["Al", 0.7831, 0.7094, 0.5798], ["O", 0.3988, 0.3864, 0.4526], ["La", 0.0501, 0.9506, 0.9084], ["O", 0.1773, 0.8214, 0.8837], ["La", 0.5354, 0.0836, 0.799], ["La", 0.5966, 0.5824, 0.7932], ["La", 0.2963, 0.7212, 0.9217], ["O", 0.669, 0.7333, 0.6179], ["O", 0.7009, 0.927, 0.7224], ["La", 0.6986, 0.1618, 0.5603], ["La", 0.3554, 0.1117, 0.9082], ["O", 0.1562, 0.6503, 0.5774], ["La", 0.2395, 0.9123, 0.8226], ["La", 0.0348, 0.2743, 0.7314], ["O", 0.1773, 0.8356, 0.7498], ["Al", 0.5521, 0.7679, 0.5757], ["La", 0.4204, 0.3682, 0.7391], ["O", 0.2249, 0.7392, 0.4832], ["O", 0.9171, 0.1913, 0.5753], ["O", 0.8716, 0.8505, 0.4592], ["O", 0.1833, 0.0776, 0.8709], ["O", 0.7366, 0.2939, 0.9161], ["O", 0.9003, 0.807, 0.577], ["La", 0.0617, 0.8637, 0.5321], ["Al", 0.4862, 0.3458, 0.84], ["La", 0.772, 0.4693, 0.5199], ["O", 0.3656, 0.9864, 0.7699], ["Al", 0.1326, 0.5262, 0.542], ["La", 0.8889, 0.3976, 0.6136], ["Al", 0.8534, 0.958, 0.7148], ["O", 0.0643, 0.7106, 0.956], ["O", 0.2554, 0.6014, 0.7844], ["O", 0.5268, 0.7719, 0.7688], ["O", 0.4407, 0.8829, 0.6789], ["Al", 0.3183, 0.5904, 0.8348], ["O", 0.5304, 0.1753, 0.9596], ["Al", 0.3173, 0.4453, 0.9136], ["La", 0.5698, 0.8423, 0.8711], ["O", 0.723, 0.2665, 0.4926], ["Al", 0.0319, 0.7862, 0.7469], ["O", 0.1772, 0.0873, 0.66], ["O", 0.5606, 0.9223, 0.581], ["O", 0.7597, 0.4563, 0.669], ["O", 0.6363, 0.6176, 0.9771], ["O", 0.7575, 0.0541, 0.9577], ["O", 0.4939, 0.1948, 0.554], ["O", 0.4572, 0.6202, 0.4666], ["O", 0.3806, 0.7263, 0.8504], ["La", 0.174, 0.2683, 0.8388], ["La", 0.9463, 0.0959, 0.6386], ["O", 0.7227, 0.3523, 0.5748], ["O", 0.2354, 0.54, 0.8779], ["O", 0.633, 0.0675, 0.8879], ["O", 0.96, 0.3443, 0.8731], ["O", 0.885, 0.3901, 0.4566], ["La", 0.8646, 0.7502, 0.8349], ["O", 0.5122, 0.1644, 0.7311], ["La", 0.0212, 0.5137, 0.9285], ["O", 0.1239, 0.1138, 0.9784], ["O", 0.4587, 0.568, 0.7126], ["O", 0.9459, 0.5845, 0.87], ["La", 0.5528, 0.5224, 0.6525], ["O", 0.9292, 0.9007, 0.7568], ["Al", 0.6145, 0.2026, 0.914], ["O", 0.3743, 0.8937, 0.4521], ["O", 0.8727, 0.911, 0.6633], ["O", 0.5013, 0.2736, 0.8871], ["La", 0.6509, 0.9265, 0.6492], ["La", 0.6924, 0.2535, 0.7016], ["Al", 0.7687, 0.0145, 0.9058], ["O", 0.7824, 0.8695, 0.8915], ["O", 0.2824, 0.5284, 0.5239], ["O", 0.4282, 0.7139, 0.6077], ["O", 0.9093, 0.8843, 0.9806], ["O", 0.4567, 0.7361, 0.5294], ["O", 0.2451, 0.7365, 0.6503], ["La", 0.3385, 0.0682, 0.7092], ["La", 0.6469, 0.4998, 0.9026], ["O", 0.5178, 0.3478, 0.6742], ["La", 0.2166, 0.3183, 0.639], ["O", 0.0656, 0.4831, 0.7287], ["O", 0.073, 0.9529, 0.6016], ["O", 0.634, 0.3937, 0.8349], ["O", 0.23, 0.5119, 0.9557], ["Al", 0.8838, 0.2537, 0.9085], ["O", 0.0767, 0.4361, 0.8093], ["O", 0.2589, 0.2736, 0.7103], ["O", 0.3277, 0.9521, 0.6059], ["O", 0.9921, 0.9135, 0.8417], ["O", 0.6703, 0.7115, 0.5423], ["O", 0.6978, 0.6503, 0.4664], ["O", 0.7255, 0.1146, 0.6347], ["O", 0.2672, 0.3046, 0.9011], ["O", 0.8862, 0.1098, 0.7121], ["O", 0.846, 0.3383, 0.7434], ["O", 0.8517, 0.5713, 0.5783], ["Al", 0.7349, 0.3485, 0.7908], ["O", 0.5444, 0.0372, 0.4827], ["O", 0.0316, 0.538, 0.4975], ["O", 0.6634, 0.6583, 0.8564], ["O", 0.9965, 0.032, 0.4894], ["O", 0.7245, 0.1926, 0.7956], ["O", 0.5725, 0.5004, 0.5206], ["O", 0.2222, 0.1802, 0.5863], ["O", 0.2617, 0.2428, 0.4918], ["Al", 0.1117, 0.5511, 0.7747], ["La", 0.0234, 0.7755, 0.6373], ["La", 0.0881, 0.194, 0.533], ["O", 0.3332, 0.4884, 0.6185], ["O", 0.6275, 0.4042, 0.7542], ["Al", 0.9454, 0.4613, 0.837], ["Al", 0.3629, 0.8338, 0.6363], ["La", 0.422, 0.364, 0.5308], ["O", 0.2716, 0.9488, 0.9531], ["La", 0.3566, 0.7425, 0.7323], ["O", 0.4227, 0.4806, 0.8237], ["O", 0.8247, 0.4762, 0.8046], ["O", 0.452, 0.5188, 0.9152], ["O", 0.8252, 0.5059, 0.953], ["Al", 0.6689, 0.8331, 0.7641], ["O", 0.1986, 0.9996, 0.5338], ["La", 0.8648, 0.5476, 0.7286], ["O", 0.9745, 0.2885, 0.9523], ["O", 0.4946, 0.7879, 0.9428], ["La", 0.4062, 0.0122, 0.5376]]}, "structure_after_r2scan": {"lattice_angstrom": [[11.361, 0.0, 0.0], [0.0, 11.361, 0.0], [0.0, 0.0, 32.54]], "sites_fractional": [["Ge", 0.9523, 0.9751, 0.4402], ["Ge", 0.2846, 0.2718, 0.4408], ["Ge", 0.9926, 0.4921, 0.4422], ["Ge", 0.2595, 0.7891, 0.4309], ["Ge", 0.4887, 0.9852, 0.4368], ["Ge", 0.7657, 0.2756, 0.4393], ["Ge", 0.4622, 0.5024, 0.4271], ["Ge", 0.7614, 0.7498, 0.4332], ["Ge", 0.13, 0.3735, 0.3989], ["Ge", 0.3826, 0.1295, 0.3945], ["Ge", 0.1091, 0.8921, 0.3935], ["Ge", 0.353, 0.6363, 0.3849], ["Ge", 0.6275, 0.3895, 0.3955], ["Ge", 0.8621, 0.1251, 0.3956], ["Ge", 0.6234, 0.8711, 0.3937], ["Ge", 0.8865, 0.624, 0.3929], ["Ge", 0.0006, 0.2482, 0.3525], ["Ge", 0.2502, 0.007, 0.3504], ["Ge", 0.0044, 0.7526, 0.349], ["Ge", 0.2385, 0.4941, 0.3474], ["Ge", 0.5053, 0.2558, 0.3505], ["Ge", 0.745, 0.9987, 0.3494], ["Ge", 0.5006, 0.7502, 0.3479], ["Ge", 0.7544, 0.5038, 0.3494], ["Ge", 0.125, 0.125, 0.3055], ["Ge", 0.375, 0.375, 0.3055], ["Ge", 0.125, 0.625, 0.3055], ["Ge", 0.375, 0.875, 0.3055], ["Ge", 0.625, 0.125, 0.3055], ["Ge", 0.875, 0.375, 0.3055], ["Ge", 0.625, 0.625, 0.3055], ["Ge", 0.875, 0.875, 0.3055], ["Ge", 0.0, 0.0, 0.2618], ["Ge", 0.25, 0.25, 0.2618], ["Ge", 0.0, 0.5, 0.2618], ["Ge", 0.25, 0.75, 0.2618], ["Ge", 0.5, 0.0, 0.2618], ["Ge", 0.75, 0.25, 0.2618], ["Ge", 0.5, 0.5, 0.2618], ["Ge", 0.75, 0.75, 0.2618], ["Ge", 0.125, 0.375, 0.2182], ["Ge", 0.375, 0.125, 0.2182], ["Ge", 0.125, 0.875, 0.2182], ["Ge", 0.375, 0.625, 0.2182], ["Ge", 0.625, 0.375, 0.2182], ["Ge", 0.875, 0.125, 0.2182], ["Ge", 0.625, 0.875, 0.2182], ["Ge", 0.875, 0.625, 0.2182], ["Ge", 0.0, 0.25, 0.1746], ["Ge", 0.25, 0.0, 0.1746], ["Ge", 0.0, 0.75, 0.1746], ["Ge", 0.25, 0.5, 0.1746], ["Ge", 0.5, 0.25, 0.1746], ["Ge", 0.75, 0.0, 0.1746], ["Ge", 0.5, 0.75, 0.1746], ["Ge", 0.75, 0.5, 0.1746], ["Ge", 0.125, 0.125, 0.1309], ["Ge", 0.375, 0.375, 0.1309], ["Ge", 0.125, 0.625, 0.1309], ["Ge", 0.375, 0.875, 0.1309], ["Ge", 0.625, 0.125, 0.1309], ["Ge", 0.875, 0.375, 0.1309], ["Ge", 0.625, 0.625, 0.1309], ["Ge", 0.875, 0.875, 0.1309], ["Ge", 0.004, 0.9973, 0.0895], ["Ge", 0.2506, 0.2459, 0.0875], ["Ge", 0.0014, 0.4968, 0.0866], ["Ge", 0.2578, 0.7443, 0.0869], ["Ge", 0.5026, 0.9945, 0.085], ["Ge", 0.7514, 0.2498, 0.0864], ["Ge", 0.5061, 0.497, 0.0857], ["Ge", 0.7486, 0.7507, 0.0876], ["Ge", 0.123, 0.3661, 0.0427], ["Ge", 0.3705, 0.1175, 0.0432], ["Ge", 0.1267, 0.8688, 0.0474], ["Ge", 0.3873, 0.6266, 0.0407], ["Ge", 0.631, 0.3717, 0.0396], ["Ge", 0.8818, 0.1219, 0.0465], ["Ge", 0.6293, 0.8681, 0.039], ["Ge", 0.8764, 0.6279, 0.0455], ["Ge", 0.0162, 0.2202, 0.9985], ["Ge", 0.2227, 0.0059, 0.0015], ["Ge", 0.9938, 0.7612, 0.0027], ["Ge", 0.2784, 0.4699, 0.006], ["Ge", 0.4825, 0.2546, 0.0012], ["Ge", 0.789, 0.9757, 0.0038], ["Ge", 0.5276, 0.7279, 0.9907], ["Ge", 0.7434, 0.5229, 0.0003], ["O", 0.8676, 0.1023, 0.888], ["O", 0.373, 0.359, 0.9857], ["La", 0.8634, 0.0643, 0.8053], ["O", 0.698, 0.9106, 0.8125], ["Al", 0.3268, 0.6521, 0.5016], ["O", 0.9581, 0.7049, 0.7006], ["O", 0.3731, 0.255, 0.8062], ["Al", 0.2664, 0.6298, 0.605], ["O", 0.9925, 0.297, 0.6569], ["O", 0.3855, 0.9842, 0.8517], ["O", 0.0656, 0.399, 0.5645], ["O", 0.7257, 0.6959, 0.7641], ["Al", 0.1834, 0.0342, 0.6033], ["O", 0.983, 0.6631, 0.7825], ["O", 0.0545, 0.15, 0.7915], ["Al", 0.5624, 0.6499, 0.5021], ["Al", 0.7631, 0.7041, 0.578], ["O", 0.3947, 0.3817, 0.4537], ["La", 0.0209, 0.9439, 0.9072], ["O", 0.16, 0.8286, 0.8803], ["La", 0.4974, 0.0887, 0.7964], ["La", 0.5701, 0.5815, 0.7931], ["La", 0.2731, 0.7297, 0.9209], ["O", 0.6506, 0.7284, 0.6169], ["O", 0.6759, 0.9281, 0.7237], ["La", 0.6877, 0.1526, 0.5579], ["La", 0.332, 0.1027, 0.9067], ["O", 0.1402, 0.6526, 0.5708], ["La", 0.1854, 0.9415, 0.8164], ["La", 0.0174, 0.2677, 0.7307], ["O", 0.1471, 0.8318, 0.7491], ["Al", 0.5323, 0.7654, 0.5747], ["La", 0.3939, 0.3715, 0.7392], ["O", 0.2131, 0.7377, 0.4801], ["O", 0.905, 0.1804, 0.5737], ["O", 0.865, 0.8499, 0.4585], ["O", 0.1541, 0.0845, 0.8729], ["O", 0.7156, 0.284, 0.913], ["O", 0.8826, 0.7989, 0.5751], ["La", 0.0451, 0.8541, 0.534], ["Al", 0.4592, 0.3454, 0.8415], ["La", 0.7545, 0.4623, 0.5167], ["O", 0.332, 0.9886, 0.7623], ["Al", 0.1144, 0.5245, 0.5378], ["La", 0.8644, 0.3941, 0.6122], ["Al", 0.8286, 0.9546, 0.7143], ["O", 0.056, 0.7056, 0.9574], ["O", 0.229, 0.6118, 0.7875], ["O", 0.5111, 0.7955, 0.7819], ["O", 0.4221, 0.8674, 0.6808], ["Al", 0.296, 0.5868, 0.8359], ["O", 0.5111, 0.18, 0.9555], ["Al", 0.3062, 0.4405, 0.9133], ["La", 0.5373, 0.8381, 0.8633], ["O", 0.7241, 0.2523, 0.4899], ["Al", 0.0041, 0.7789, 0.7459], ["O", 0.1509, 0.0989, 0.6539], ["O", 0.543, 0.9204, 0.58], ["O", 0.7412, 0.4599, 0.669], ["O", 0.6287, 0.612, 0.977], ["O", 0.7559, 0.0508, 0.9593], ["O", 0.4826, 0.194, 0.5541], ["O", 0.4452, 0.6196, 0.4648], ["O", 0.3732, 0.7096, 0.8549], ["La", 0.1519, 0.2689, 0.8395], ["La", 0.93, 0.0905, 0.6387], ["O", 0.7086, 0.3445, 0.5708], ["O", 0.218, 0.5378, 0.8803], ["O", 0.6171, 0.0395, 0.8924], ["O", 0.942, 0.3406, 0.8745], ["O", 0.8806, 0.3829, 0.4544], ["La", 0.8461, 0.75, 0.8355], ["O", 0.4877, 0.1691, 0.7276], ["La", 0.0141, 0.5069, 0.9281], ["O", 0.1161, 0.1092, 0.9798], ["O", 0.4482, 0.5844, 0.7214], ["O", 0.922, 0.5782, 0.873], ["La", 0.5431, 0.5406, 0.6598], ["O", 0.9023, 0.893, 0.7557], ["Al", 0.5963, 0.1874, 0.9092], ["O", 0.3659, 0.8909, 0.4498], ["O", 0.8476, 0.9063, 0.6632], ["O", 0.4846, 0.227, 0.8753], ["La", 0.6314, 0.9244, 0.6484], ["La", 0.6686, 0.2548, 0.7012], ["Al", 0.7578, 0.0015, 0.9079], ["O", 0.8123, 0.8639, 0.8975], ["O", 0.2621, 0.5215, 0.5181], ["O", 0.4091, 0.7135, 0.6069], ["O", 0.9059, 0.8822, 0.9846], ["O", 0.4376, 0.7294, 0.5288], ["O", 0.2195, 0.7297, 0.6455], ["La", 0.3192, 0.0727, 0.7003], ["La", 0.6496, 0.4991, 0.8997], ["O", 0.4954, 0.3631, 0.6747], ["La", 0.1904, 0.3171, 0.6366], ["O", 0.0487, 0.4756, 0.7316], ["O", 0.0541, 0.9413, 0.6046], ["O", 0.606, 0.3958, 0.8349], ["O", 0.2307, 0.5146, 0.9563], ["Al", 0.865, 0.2466, 0.9087], ["O", 0.0574, 0.4394, 0.8123], ["O", 0.2384, 0.273, 0.7071], ["O", 0.3161, 0.9611, 0.6136], ["O", 0.9786, 0.9181, 0.8367], ["O", 0.6512, 0.7149, 0.5409], ["O", 0.6867, 0.6503, 0.4661], ["O", 0.705, 0.1114, 0.6329], ["O", 0.253, 0.3013, 0.9015], ["O", 0.8662, 0.1047, 0.7128], ["O", 0.8254, 0.3295, 0.7461], ["O", 0.8286, 0.5649, 0.575], ["Al", 0.7099, 0.3452, 0.7915], ["O", 0.5344, 0.0281, 0.4848], ["O", 0.0168, 0.5415, 0.4933], ["O", 0.6506, 0.6627, 0.8557], ["O", 0.0003, 0.0247, 0.4879], ["O", 0.6923, 0.1899, 0.7966], ["O", 0.5567, 0.4987, 0.5193], ["O", 0.2119, 0.1853, 0.5831], ["O", 0.2539, 0.2342, 0.4918], ["Al", 0.091, 0.5511, 0.7763], ["La", 0.0009, 0.7666, 0.6374], ["La", 0.072, 0.1968, 0.5314], ["O", 0.3117, 0.4832, 0.6082], ["O", 0.6093, 0.4049, 0.7535], ["Al", 0.924, 0.4581, 0.8387], ["Al", 0.341, 0.8274, 0.6376], ["La", 0.4035, 0.3693, 0.5392], ["O", 0.26, 0.9401, 0.9547], ["La", 0.3413, 0.7634, 0.7403], ["O", 0.3915, 0.4739, 0.8207], ["O", 0.8016, 0.4693, 0.8076], ["O", 0.4546, 0.4714, 0.9067], ["O", 0.8195, 0.4949, 0.9547], ["Al", 0.6563, 0.8352, 0.7668], ["O", 0.1839, 0.9933, 0.5443], ["La", 0.8435, 0.5396, 0.7305], ["O", 0.9586, 0.2777, 0.9526], ["O", 0.4775, 0.7748, 0.943], ["La", 0.3931, 0.0173, 0.5401]]}, "definitions": "The barrier for holes is the channel's valence edge less the insulator's, and that for electrons is the insulator's conduction edge less the channel's. By our own rule, the glass's valence edge passes over one filled level for every 20 anions, which in oxides usually puts it 0.2 to 0.7 eV under the highest, and with nitrogen can put it further. Its conduction edge passes over up to as many empty levels that are spread over fewer than ten atoms.", "run_times": ["r²SCAN and HSE06 on the channel's crystal in our DFT code (8 atoms): 44 s on 16 vCPUs (Intel Xeon).", "melt, quench and vibrations of the glass with PET-MAD, 6 runs (100 atoms): 806 to 864 s each on 4 vCPUs (Intel Xeon).", "r²SCAN relaxation of the glass in our DFT code, 6 runs (100 atoms): 93 to 363 s each on 16 vCPUs (AMD EPYC, Intel Xeon).", "levels of the glass in our DFT code, once with HSE06 and twice with dielectric-dependent PBE0, 6 runs (100 atoms): 216 to 385 s each on 16 vCPUs (AMD EPYC).", "melt and quench of the insulator on the channel with PET-MAD, 10 runs (229 atoms): 502 to 1,513 s each on 16 vCPUs (AMD EPYC, Intel Xeon).", "r²SCAN relaxation of the stack in our DFT code, 10 runs (229 atoms): 319 to 1,309 s each on 16 vCPUs (AMD EPYC, Intel Xeon)."]}